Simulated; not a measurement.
{"formula": "Rb3Pb2USe6", "space_group": "C2/m", "property": "orbital make-up of the electronic states", "method": {"name": "r²SCAN+rVV10, with Löwdin's projections of the states", "program": "our DFT code", "known_error": "In our tests on 61 crystals, our DFT code and VASP agreed within 0.05 eV on a centre and 1 point on a share nine times in ten, but another choice of orbitals often changes a share by 10 to 60% of itself, and typically moves a centre by 0.1 eV, or by 0.3 for an early metal's d and 0.7 for a metal's p."}, "notes": ["Our DFT code projects the states on free atoms' orbitals, made orthogonal by Löwdin's method, and our own script averages over energy, so counts and shares are approximate.", "A shell's centre is the mean energy of the middle 80% of its filled states, over all its element's atoms, and its marks are the means around their 10% and 90% points. Its count includes its share of the bonds, so a formally empty shell has one too.", "Energies are from the valence-band top, and states are counted down to −12 eV, or −17 for Rb 4p, Pb 6s, Pb 6p, U 6d and Se 4p. A shell may have gaps between its marks, so its centre is a mean and needn't be a level. Weight in a distant band can pull a mark far out, and the centre too.", "In reality the 5f states of U are much changed by spin–orbit coupling and by correlation, which are left out, so their figures are only a rough guide.", "The shares of the highest filled and the lowest empty state are means over any states that are degenerate with them. Those within 0.3 eV can differ, since a flatter band nearby can outweigh that state.", "The rest of the states lies in shells that aren't named, such as most elements' outer s, or in no orbital, as between the atoms. Most metals' empty p shells aren't projected on, so their neighbours' counts and shares take in part of that weight.", "The d shell of U is wide enough to take in part of the neighbours' states, so its weight in the filled states can be too high.", "These states are calculated without spin–orbit coupling, which would split Pb 6p, Rb 4p and Se 4p.", "The remaining notes are on the crystal's structure and ground state.", "A partly filled 5f shell has several states in r²SCAN, and a calculation can end in one that is up to 0.1 eV per atom above the lowest, with another gap and another ranking of the magnetic orders.", "The ground state's moments on uranium are the spins alone, without the orbital moments that spin–orbit coupling brings. The real moments on uranium, and their order, may be quite different, or they may vanish.", "r²SCAN puts the filled 5f levels of uranium too high and the empty ones too low, so the real gap may be much wider than r²SCAN's.", "With spin–orbit coupling a gap in r²SCAN+rVV10 is usually too narrow, so it needn't be nearer the real one than the gap without.", "r²SCAN+rVV10 can choose the wrong magnetic order, or give one to a crystal that really has none."], "caution": "The crystal's structure or ground state is in some doubt; see the notes after the results.", "structure": {"cell": {"a": 7.588, "b": 13.09, "c": 8.156, "beta": 107.89}, "sites": [["Rb", "2a", 0, 0, 0], ["Rb", "4g", 0, 0.3223, 0], ["Pb", "4h", 0, 0.1648, 0.5], ["U", "2d", 0, 0.5, 0.5], ["Se", "4i", 0.2664, 0, 0.705], ["Se", "8j", 0.2184, 0.3477, 0.7002]], "relaxed_in": "r²SCAN+rVV10", "starting_structure": "a calculated one from the Alexandria database"}, "values": {"filled_shells": {"Rb 4p": {"electrons_per_atom": 6.0, "centre_eV": -10.69, "lower_mark_eV": -11.1, "upper_mark_eV": -10.5}, "Pb 6s": {"electrons_per_atom": 1.9, "centre_eV": -6.68, "lower_mark_eV": -8.6, "upper_mark_eV": -0.7}, "Pb 6p": {"electrons_per_atom": 1.6, "centre_eV": null, "lower_mark_eV": null, "upper_mark_eV": -1.4}, "U 6d": {"electrons_per_atom": 2.6, "centre_eV": null, "lower_mark_eV": null, "upper_mark_eV": -0.9}, "U 5f": {"electrons_per_atom": 2.8, "centre_eV": -0.67, "lower_mark_eV": -1.6, "upper_mark_eV": -0.2}, "Se 4p": {"electrons_per_atom": 4.7, "centre_eV": -1.6, "lower_mark_eV": -3.1, "upper_mark_eV": -0.6}}, "shares_within_0.3_eV_of_the_valence_band_top_percent": {"U 5f": 51, "Se 4p": 38, "Pb 6s": 8, "U 6d": 1, "the rest": 1}, "shares_within_0.3_eV_of_the_conduction_band_bottom_percent": {"U 5f": 68, "Se 4p": 26, "Pb 6p": 1, "Pb 6s": 1, "the rest": 5}, "shares_of_the_highest_filled_state_percent": {"Se 4p": 68, "Pb 6s": 16, "U 5f": 15, "the rest": 2}, "shares_of_the_lowest_empty_state_percent": {"U 5f": 73, "Se 4p": 17, "the rest": 9}}, "ground_state": {"method": "r²SCAN+rVV10", "program": "our DFT code", "energy_above_hull_meV_per_atom": 0, "magnetic_order": "antiferromagnetic"}, "notes_on_the_results": {"notes": ["Part of Pb 6p lies far down, among the s bands, which pull its lower mark down to −11.1 eV, and can pull its centre too, which comes out at −3.21 eV, so neither is given as a value.", "Part of U 6d lies far down, among the s bands, which pull its lower mark down to −12.0 eV, and can pull its centre too, which comes out at −3.69 eV, so neither is given as a value.", "The highest energy at which Rb 4p holds most of the states is −10.32 eV, and the next band begins 2.70 eV above that.", "The remaining notes are on the crystal's structure and ground state.", "The spins lie 7.6 Å or more apart and hardly couple, so they would be paramagnetic at all but the lowest temperatures.", "The ground state's band edges weren't searched for again with spin–orbit coupling, so its gap with that may be too wide."]}, "run_times": {"this_property": ["Our DFT code, r²SCAN+rVV10 single point with density of states (24 atoms, 48 k-points, 280-point k-mesh for the density of states, spin-polarised): 3.6 min on 16 vCPUs (AMD EPYC)."]}}